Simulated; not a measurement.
{"formula": "Na2TiV2Se6", "space_group": "P-1", "property": "relaxed structure and formation energy", "method": {"name": "r²SCAN", "program": "dft", "known_error": "On compounds other than oxides and halides in our tests, it missed measured formation enthalpies by 0.06 eV per atom and volumes by 1.6% on average. Its competing phases and elements may have used any of our builds. Put on one zero, their energies agreed within 0.13 meV per atom in nine of ten, but about one magnetic run in fifty ended in another state."}, "notes": ["A learned potential took the relaxation's first steps, and DFT finished it. No distortion of lower symmetry was looked for, except any that an order of spins or orbitals brings, so the crystal may be unstable against one.", "The hull is built from a list of measured and predicted phases of these elements, in the same method. Most of those were relaxed by a learned potential and then loosely by DFT, which in a few left the potential's cell as it was.", "In our tests the cohesive energies of 22 transition metals missed by 0.4 eV per atom on average, and a compound carries its elements' errors in proportion.", "A label such as Na1 counts that element's sites, in the structure's order.", "r²SCAN can choose the wrong magnetic order, or give one to a crystal that really has none."], "caution": "Some of these results are doubtful; see the notes after them.", "values": {"formation_energy_eV_per_atom": -1.202, "energy_above_hull_meV_per_atom": 0, "cohesive_energy_eV_per_atom": 4.05, "band_gap_eV": 0.14, "gap_is_direct": false, "least_direct_gap_eV": 0.18, "density_g_per_cm3": 4.56, "volume_Å3_per_atom": 22.18, "magnetic_order": "ferromagnetic", "kind_of_order_is_decided_in_this_method": false, "net_moment_μB_per_formula_unit": 4.0, "dimensions_of_bonding": 3, "is_polar": false, "nearest_neighbours_Å": {"V–Se": 2.47, "Ti–Se": 2.54, "Na–Se": 2.93}, "neighbours": {"Na1 and Na2": "6 Se at 2.93 to 3.00 Å [NaSe₆ octahedron, angles 75 to 108°]", "Ti": "6 Se at 2.54 to 2.63 Å [TiSe₆ octahedron, angles 87 to 93°]", "V1 and V2": "6 Se at 2.47 to 2.65 Å and 1 V at 3.29 Å [VSe₆ octahedron, angles 84 to 98°]", "Se1, Se2, Se3, Se4, Se5 and Se6": "2 V at 2.47 to 2.65 Å, 1 Ti at 2.54 to 2.63 Å and 2 Na at 2.93 to 3.00 Å"}, "shortest_distances_of_other_pairs_Å": {"Ti–V": 3.49, "Na–Na": 3.53}, "lowest_mixture_of_other_formulas": [{"formula": "Na2Ti2VSe6", "space_group": "C2/m", "share_of_atoms": 0.4, "formation_energy_eV_per_atom": -1.315, "structure_is_from": "Alexandria"}, {"formula": "NaV2Se4", "space_group": "C2/m", "share_of_atoms": 0.382, "formation_energy_eV_per_atom": -1.039, "structure_is_from": "Alexandria"}, {"formula": "Na3TiV2Se6", "space_group": "C2/m", "share_of_atoms": 0.218, "formation_energy_eV_per_atom": -1.258, "structure_is_from": "Alexandria"}], "energy_above_that_mixture_meV_per_atom": -5}, "structure": {"cell": {"a": 6.332, "b": 7.389, "c": 10.904, "alpha": 105.26, "beta": 90.81, "gamma": 97.07}, "sites": [["Na", "2i", 0.0115, 0.4972, 0.3372], ["Na", "2i", 0.4867, 0.5015, 0.1616], ["Ti", "2i", 0.2531, 0.0002, 0.252], ["V", "2i", 0.2429, 0.0018, 0.9011], ["V", "2i", 0.2551, 0.9993, 0.5988], ["Se", "2i", 0.1138, 0.2196, 0.7889], ["Se", "2i", 0.1151, 0.2035, 0.1162], ["Se", "2i", 0.1179, 0.2015, 0.4546], ["Se", "2i", 0.3822, 0.8005, 0.0457], ["Se", "2i", 0.3838, 0.7947, 0.3836], ["Se", "2i", 0.3864, 0.7804, 0.7106]], "relaxed_in": "r²SCAN", "before_relaxation": {"source": "a calculated one, made by putting other elements into a structure from the Materials Project or the Crystallography Open Database and relaxing it with the learned potential PET-OMat", "space_group": "C2/m", "cell": {"a": 6.22, "b": 10.962, "c": 7.554, "beta": 106.86}, "sites": [["Na", "4g", 0, 0.1597, 0], ["Ti", "2c", 0, 0, 0.5], ["V", "4h", 0, 0.3207, 0.5], ["Se", "4i", 0.2723, 0, 0.3027], ["Se", "8j", 0.2448, 0.1647, 0.7113]]}}, "notes_on_the_results": {"notes": ["The crystal's relaxation began in space group C2/m with 11 atoms in the primitive cell, and didn't keep that symmetry.", "Through its 6 Se, each Na shares edges with 3 Na, 2 Ti and 4 V, and corners with 2 Ti and 4 V. Through its 6 Se, Ti shares edges with 4 Na and 6 V, and corners with 4 Na. Through its 6 Se, each V shares edges with 4 Na, 3 Ti and 3 V, and corners with 4 Na.", "The formation energy is relative to bcc Na, ω-Ti (lower in r²SCAN than its usual form), bcc V and trigonal Se.", "Another structure of this formula, one from Alexandria in space group C2/m, lies 1 meV per atom above the crystal, which counts as a tie, and has nearly the same volume.", "The magnetic order is undecided, since an order that lay near or below parallel spins in rougher runs has no final run on this structure.", "The band gap is indirect, from a point near k = (0.3, 0.14, 0.13) to the zone-boundary point k = (0, 0.5, 0). Both edges of the gap belong to the majority spin. The least direct gap within one spin lies at a point near k = (0.27, 0.23, 0.08). Here k is in the reciprocal axes of the conventional cell.", "Calculated moments can open a gap as narrow as this crystal's in one that is really a metal, as r²SCAN's do in TaSe₂, though a real gap may also be wider."]}, "run_times": {"relaxation_and_ground_state": ["The learned potential PET-OMat, first guess at the structure, which DFT may not use (11 atoms): 10 s on 4 vCPUs (AMD EPYC).", "r²SCAN single point, 2 runs (11 atoms): 12 s (180 k-points, light settings) and 19 s (40 k-points, spin-polarised) on 4 vCPUs.", "r²SCAN single point, 26 runs (spin-polarised): from 7 s (11 atoms, 180 k-points, light settings) to 6.4 min (44 atoms, 128 k-points) on 16 vCPUs, summing to 28 min.", "r²SCAN relaxation, 7 runs (spin-polarised): from 22 s (11 atoms, 180 k-points, 6 steps) to 8.0 min (44 atoms, 24 k-points, 14 steps) on 16 vCPUs, summing to 20 min.", "r²SCAN single point with band energies, 2 runs (22 atoms, 90 k-points, spin-polarised): 46 s (bands at 23 k-points) and 98 s (bands at 155 k-points) on 16 vCPUs (AMD EPYC).", "Together these used 14 vCPU-hours."]}}